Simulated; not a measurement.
{"formula": "Y2TeS", "space_group": "R3m", "property": "band gap", "method": {"name": "HSE06, without phonons or spin–orbit coupling, but for the values that name the coupling", "program": "dft", "known_error": "In our tests HSE06 closed several narrow gaps, of up to 0.3 eV, and an optical one of 0.75 eV. A zero can also be false where the real crystal has a lower symmetry."}, "notes": ["The calculation keeps the crystal's symmetry, so it could miss a gap that needs orbitals or charges to order, or atoms to pair."], "caution": "The crystal's structure or ground state is in some doubt; see the notes after the results.", "structure": {"cell": {"a": 4.012, "c": 21.282}, "sites": [["Y", "3a", 0, 0, 0], ["Y", "3a", 0, 0, 0.1949], ["Te", "3a", 0, 0, 0.43], ["S", "3a", 0, 0, 0.6003]], "relaxed_in": "r²SCAN+rVV10", "starting_structure": "a calculated one from the Alexandria database"}, "values": {"band_gap_eV": 0.0, "band_gap_with_spin_orbit_eV": 0.0}, "ground_state": {"method": "r²SCAN+rVV10", "program": "dft", "energy_above_hull_meV_per_atom": 15, "band_gap_eV": 0.0, "band_gap_with_spin_orbit_eV": 0.0, "magnetic_order": "none"}, "notes_on_the_results": {"notes": ["The valence and conduction bands overlap, by at least 0.27 eV.", "When HSE06 is made self-consistent with spin–orbit coupling, any gap is still under 0.05 eV.", "The remaining notes are on the crystal's structure and ground state.", "The crystal lies 15 meV per atom above another structure of this formula, one built by analogy with a form of Y₂CTe, in space group P6_3/mmc."]}, "run_times": {"this_property": ["HSE06 single point with band energies (4 atoms, 196 k-points, bands at 8 k-points): 33 s on 16 vCPUs (Intel Xeon).", "HSE06+SOC single point with band energies (4 atoms, 196 k-points, bands at 2 k-points): 2.1 min on 16 vCPUs (AMD EPYC).", "Together these used 43 vCPU-minutes."]}}